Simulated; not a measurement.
{"formula": "In2TeO6", "space_group": "P321", "property": "Raman spectrum", "method": {"name": "harmonic modes at Γ, from force constants, Born charges and Raman tensors by perturbation theory in r²SCAN, with Placzek's formula for a powder's areas at 532 nm and 300 K, off resonance", "program": "The DFT code, with our own scripts for the modes, their symmetries and their areas", "known_error": "In our tests on 40 insulators, half of 110 measured Raman lines were met within 1.4%, and nine in ten within 7%; the line of largest area was the one that is measured strongest in 8 of 10 crystals (whose spectra we took from memory), and no efficiency was set against a measured one."}, "notes": ["Strongest means of largest area. Widths aren't calculated, and a narrow line may stand taller.", "Only a few kinds of bond are examined in naming a mode's motion, so it may also stretch others.", "Polar modes are given at their transverse frequencies, with only the Raman area that is scattered within about 15 cm⁻¹ of those. Their longitudinal and oblique waves scatter at other frequencies, and are left out of the lines, the total and the shares.", "Stability away from Γ wasn't calculated.", "The values leave out spin–orbit coupling.", "The remaining notes are on the crystal's structure and ground state.", "The gap of an oxide of Zn, Cd, In or tetravalent Sn in r²SCAN is often half the real one."], "caution": "Some of these results are doubtful; see the notes after them.", "structure": {"cell": {"a": 8.923, "c": 4.845}, "sites": [["In", "3e", 0.3698, 0, 0], ["In", "3f", 0.7065, 0, 0.5], ["Te", "1a", 0, 0, 0], ["Te", "2d", "1/3", "2/3", 0.4913], ["O", "6g", 0.0864, 0.2059, 0.2194], ["O", "6g", 0.1285, 0.5887, 0.2677], ["O", "6g", 0.2206, 0.46, 0.7148]], "relaxed_in": "r²SCAN", "starting_structure": "a calculated one from the Materials Project"}, "values": {"lines_allowed_by_symmetry": 38, "strongest_line_cm-1": 721, "strongest_line_percent_of_area": 48, "strongest_line_efficiency_1e-9_per_cm_per_sr": 200, "total_efficiency_1e-9_per_cm_per_sr": 410, "lines": [{"frequency_cm-1": 101, "symmetry": "E", "area_percent_of_strongest": "<1", "kinetic_energy_and_motion": "In 64%, Te 22%"}, {"frequency_cm-1": 112, "symmetry": "E", "area_percent_of_strongest": "<1", "kinetic_energy_and_motion": "In 67%, Te 23%"}, {"frequency_cm-1": 114, "symmetry": "A1", "area_percent_of_strongest": 10, "kinetic_energy_and_motion": "Te 41%, In 30%, O 29%"}, {"frequency_cm-1": 124, "symmetry": "A1", "area_percent_of_strongest": 7, "kinetic_energy_and_motion": "In 61%, O 26%"}, {"frequency_cm-1": 142, "symmetry": "E", "area_percent_of_strongest": "<1", "kinetic_energy_and_motion": "In 86%"}, {"frequency_cm-1": 148, "symmetry": "E", "area_percent_of_strongest": "<1", "kinetic_energy_and_motion": "In 79%"}, {"frequency_cm-1": 174, "symmetry": "E", "area_percent_of_strongest": "<1", "kinetic_energy_and_motion": "In 66%, O 23%"}, {"frequency_cm-1": 181, "symmetry": "E", "area_percent_of_strongest": "<1", "kinetic_energy_and_motion": "O 53%, In 42%"}, {"frequency_cm-1": 199, "symmetry": "E", "area_percent_of_strongest": "<1", "kinetic_energy_and_motion": "O 57%, In 27%, Te 16%"}, {"frequency_cm-1": 213, "symmetry": "E", "area_percent_of_strongest": "<1", "kinetic_energy_and_motion": "O 62%, In 23%"}, {"frequency_cm-1": 213, "symmetry": "A1", "area_percent_of_strongest": "<1", "kinetic_energy_and_motion": "In 85%"}, {"frequency_cm-1": 252, "symmetry": "E", "area_percent_of_strongest": "<1", "kinetic_energy_and_motion": "O 53%, In 26%, Te 21%"}, {"frequency_cm-1": 265, "symmetry": "E", "area_percent_of_strongest": "<1", "kinetic_energy_and_motion": "O 41%, In 30%, Te 29%"}, {"frequency_cm-1": 266, "symmetry": "A1", "area_percent_of_strongest": "<1", "kinetic_energy_and_motion": "O 64%, Te 27%"}, {"frequency_cm-1": 277, "symmetry": "E", "area_percent_of_strongest": 2, "kinetic_energy_and_motion": "O 61%, In 21%, Te 18%"}, {"frequency_cm-1": 309, "symmetry": "E", "area_percent_of_strongest": 2, "kinetic_energy_and_motion": "O 81%, Te 17%"}, {"frequency_cm-1": 312, "symmetry": "E", "area_percent_of_strongest": 5, "kinetic_energy_and_motion": "O 81%, Te 17%"}, {"frequency_cm-1": 320, "symmetry": "A1", "area_percent_of_strongest": 15, "kinetic_energy_and_motion": "O 94%"}, {"frequency_cm-1": 352, "symmetry": "E", "area_percent_of_strongest": 1, "kinetic_energy_and_motion": "O 94%"}, {"frequency_cm-1": 372, "symmetry": "A1", "area_percent_of_strongest": 5, "kinetic_energy_and_motion": "O 98%"}, {"frequency_cm-1": 425, "symmetry": "A1", "area_percent_of_strongest": 3, "kinetic_energy_and_motion": "O 89%"}, {"frequency_cm-1": 449, "symmetry": "E", "area_percent_of_strongest": 5, "kinetic_energy_and_motion": "O 95%"}, {"frequency_cm-1": 457, "symmetry": "E", "area_percent_of_strongest": 1, "kinetic_energy_and_motion": "O 91%"}, {"frequency_cm-1": 472, "symmetry": "E", "area_percent_of_strongest": 2, "kinetic_energy_and_motion": "O 94%"}, {"frequency_cm-1": 501, "symmetry": "E", "area_percent_of_strongest": "<1", "kinetic_energy_and_motion": "O 91%"}, {"frequency_cm-1": 531, "symmetry": "E", "area_percent_of_strongest": 2, "kinetic_energy_and_motion": "O 91%"}, {"frequency_cm-1": 544, "symmetry": "A1", "area_percent_of_strongest": 7, "kinetic_energy_and_motion": "O 98%"}, {"frequency_cm-1": 564, "symmetry": "E", "area_percent_of_strongest": "<1", "kinetic_energy_and_motion": "O 91%"}, {"frequency_cm-1": 576, "symmetry": "A1", "area_percent_of_strongest": "<1", "kinetic_energy_and_motion": "O 99%"}, {"frequency_cm-1": 602, "symmetry": "E", "area_percent_of_strongest": 3, "kinetic_energy_and_motion": "O 99%; stretches Te–O"}, {"frequency_cm-1": 617, "symmetry": "A1", "area_percent_of_strongest": 2, "kinetic_energy_and_motion": "O 91%; stretches Te–O"}, {"frequency_cm-1": 638, "symmetry": "E", "area_percent_of_strongest": "<1", "kinetic_energy_and_motion": "O 98%; stretches Te–O"}, {"frequency_cm-1": 653, "symmetry": "E", "area_percent_of_strongest": "<1", "kinetic_energy_and_motion": "O 97%; stretches Te–O"}, {"frequency_cm-1": 677, "symmetry": "E", "area_percent_of_strongest": 5, "kinetic_energy_and_motion": "O 94%; stretches Te–O"}, {"frequency_cm-1": 705, "symmetry": "E", "area_percent_of_strongest": "<1", "kinetic_energy_and_motion": "O 91%; stretches Te–O"}, {"frequency_cm-1": 721, "symmetry": "A1", "area_percent_of_strongest": 100, "kinetic_energy_and_motion": "O 100%; stretches Te–O"}, {"frequency_cm-1": 739, "symmetry": "E", "area_percent_of_strongest": "<1", "kinetic_energy_and_motion": "O 94%; stretches Te–O"}, {"frequency_cm-1": 769, "symmetry": "A1", "area_percent_of_strongest": 26, "kinetic_energy_and_motion": "O 99%; stretches Te–O"}], "optical_modes_by_where_symmetry_allows_them": {"Raman": "12A1", "infrared": "14A2", "Raman and infrared": "26E"}, "mean_electronic_permittivity": 4.01}, "ground_state": {"method": "r²SCAN", "program": "dft", "energy_above_hull_meV_per_atom": 0, "magnetic_order": "none"}, "notes_on_the_results": {"notes": ["In the vibration at 721 cm⁻¹, with the largest move of an atom taken as 0.1 Å, the first-order changes of length include +0.02 to +0.10 Å for Te–O (1.92 to 1.93 Å long) and −0.09 to +0.01 Å for In–O (2.11 to 2.23 Å long, and changing most at 2.14).", "For the three strongest lines, the sites with at least 15% of the kinetic energy are: O2 (55%) and O3 (43%) in the A1 line at 721 cm⁻¹; O1 (97%) in the A1 line at 769 cm⁻¹; O1 (74%) in the A1 line at 320 cm⁻¹. An element's sites are numbered in the structure's order.", "With a least direct gap of only 2.06 eV in r²SCAN, the Raman strengths are rough, and in our test a gap of 1.2 eV gave ZnO the wrong strongest line. They grow fast as a gap narrows, so any error in the gap shows in them, and a laser of 2.33 eV that is near the real gap, or above it, gives other strengths, by resonance.", "The remaining notes are on the crystal's structure and ground state.", "An estimate puts this formula's other structure higher. It rests on a stored DFT result in the DFT code's r²SCAN+rVV10, shifted by a fit to the scale of the DFT code's r²SCAN. Only the shift depends on a structure that a learned potential relaxed."]}, "run_times": {"this_property": ["r²SCAN DFPT Γ-point phonons, permittivity and Born charges with their ground state (27 atoms, 45 k-points, further k-points of its own for the field's response): 2.2 min on 16 vCPUs (AMD EPYC).", "r²SCAN DFPT Raman tensors and χ⁽²⁾ with their ground state (27 atoms, 45 k-points, 112-point k-mesh for the density and further k-points of its own for the field's response): 9.3 min on 16 vCPUs (Intel Xeon).", "Together these used 3.1 vCPU-hours."]}}